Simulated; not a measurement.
{"film": "amorphous In–Ga–Zn oxide (In:Ga:Zn = 2:1:2)", "defect": "one H in an oxygen vacancy", "method": "Plane-wave PAW DFT in VASP 6.6.1, with the potentials In_d, Ga_d_GW, Zn, O and H, at 450 eV, in a periodic amorphous cell of about 72 metal atoms, made self-consistent at the one k-point (¼, ¼, ¼). Each run begins with a rough one in PBEsol, which in a charged cell gives a BRMIX warning, as it starts from neutral atoms. Every run is a single point at a structure that r²SCAN relaxed in our DFT code, in a cell that a learned potential had quenched. A defect's structure is a minimum from a search about one site. It needn't be the lowest there, nor its charge the stable one. The cell has one defect for about 100 O, and a uniform background cancels any charge. Its O are matched to the perfect film's by the least movement, which also names any vacant site, and a distance from the defect is from the nearest of that site and its H. r²SCAN and LAK are meta-GGAs, and HSE06 is a screened hybrid. A quadrupole coupling, as NMR sees it, is C_Q = eQV_zz/h, where V_zz is the largest principal value in size of the electric field gradient at the nucleus, with the atoms at rest and no spin. η is that tensor's asymmetry, from 0 to 1, and near 1 the sign of C_Q means little. Q is 2.85783 for ²H, −25.58 for ¹⁷O, 772 for ¹¹⁵In, 107 for ⁷¹Ga and 122 for ⁶⁷Zn, in mb (Pyykkö, Mol. Phys. 116, 1328, 2018), the last good to 8%. The cores are frozen, so their polarisation is left out. The atoms described are any H, any hydroxyl's O, the nearest metal to any H on metal and, where electrons are trapped, the nearby metal or pair of metals whose spheres gain most s electrons in r²SCAN. Beside an H, those must also match the metals that hold the electrons in our DFT code. If that leaves no O or no metal, the most changed one is added, which is that within 4 Å whose 1s level the defect moves most, up or down. In, Ga and Zn count as bonded to O within 2.65, 2.35 and 2.5 Å, and to H within 2.45, 2.2 and 2.25, and H to O within 1.3.", "film's_making": "The film is modelled by 7 cubic, periodic and stoichiometric cells of 161 atoms, with no surface and no hydrogen of their own. A learned potential cooled each from a melt, at 10 K/ps from 1,900 to 700 K, at no pressure. 1 more of this film's cells was dropped for beginning to crystallise. r²SCAN relaxed the cells to zero pressure, though a cube keeps a shear stress of about 1 GPa, and aged them: it put a vacancy (neutral, and +2) or a proton at each O, or a hydride beside each metal atom, relaxed, undid that and relaxed again, and kept any form that was over 0.04 eV lower with no O–O or metal–metal bond. A wider search can still find lower ones. A sputtered or ALD film isn't made so, and its structure may differ.", "known_errors": "Against PySCF's r²SCAN with all electrons in 11 small molecules, the gradients at In, Ga and Zn were on average 10 to 12% too small with the usual potentials, and 2 to 4% with semicore ones, which free the next s and p shells. With either they were about 4% too small at O, and 3% too large at H. In four cells of amorphous InGaZnO₄, semicore potentials raised In's by 10%, Ga's by 9% and Zn's by 4%. No value here is corrected for that. In five defects' cells with the usual potentials, a cutoff of 600 eV or four k-points moved an element's in r²SCAN by under 1% on average. No larger cell was tried, and no second code has repeated a film.", "lab_check": "Against seven measured couplings of Zn, Ga and O in crystalline oxides and hydroxides, r²SCAN's median miss was 20%, which misses our bar of 15%, LAK's 20% and HSE06's 18%. r²SCAN's were 20 to 26% too small at three Ga, 43% at the one Zn, and up to 17% too large at three O. With semicore potentials, which we tried afterwards, its median miss was 18%. We found none at In or H, or in a film.", "series": "Quadrupole couplings: single H atoms in oxygen vacancies in amorphous In–Ga–Zn oxide (In:Ga:Zn = 2:1:2)", "cell": {"name": "cell 6, site 87, from a later search", "atoms_with_no_defect": "In28 Ga14 Zn28 O91", "side_Å": 12.82, "film's_density_g/cm³": 6.03}, "charge": "−1", "hydrogen_is": "H on metal", "metals_about_the_vacant_site_in_the_perfect_film": "In3Zn", "atoms_within_4_Å_of_the_defect_or_described_below,_by_their_numbers_in_this_cell,_xyz_in_Å": "the vacant site: -0.58 1.97 0.51; H 160: 0.00 0.00 0.00; Zn 46: -0.77 3.28 1.52; In 0: 0.67 2.12 -0.59; In 14: -0.53 -0.33 1.72; Zn 69: -1.10 -1.26 -1.30; In 12: -2.62 1.82 -0.02; O 145: -1.04 -2.16 0.50; O 137: 2.24 0.45 -1.09; O 93: -2.49 0.52 1.57; O 79: 1.46 1.07 2.15; O 128: -2.46 0.15 -1.31; O 156: -2.73 3.74 0.94; Zn 57: 1.34 -0.07 -2.78; O 76: -1.64 2.82 3.33; O 141: 0.02 1.57 -2.71; O 70: 0.19 -1.71 -2.64; O 94: -2.54 3.15 -1.91; O 152: 0.19 4.94 1.90; O 89: 0.56 4.29 -1.67; O 142: 0.78 -1.99 2.64; O 88: 2.75 2.99 -0.20; In 15: 0.53 -3.37 1.18; Zn 55: 2.84 2.34 1.71; O 86: 1.97 -3.09 -0.30; In 23: 3.40 -1.37 -0.54; Ga 35: -1.25 4.44 -2.32; In 3: 2.26 -0.51 3.17; O 138: -1.15 -0.43 3.74", "about_this_form": ["A wider search in r²SCAN has since found a lower form at this site and charge.", "In r²SCAN this form's highest filled level lies over the conduction edge or within 0.3 eV of it, so in a larger cell the band may take its electrons.", "Its H is bonded as at charge +1, and metals nearby trap the two further electrons. Except in Ga-rich films with no In, such forms nearly always lie over their site's form at +1 in HSE06, even with the Fermi level at the conduction edge."], "nuclei": [{"nucleus": "²H of atom 160", "is": "an H on metal", "neighbours_(and_how_many_O_each_metal_has)": "In at 1.84 Å (5 O), Zn at 2.12 Å (4 O), In at 2.30 Å (4 O); nearest O at 2.45 and 2.53 Å", "C_Q_MHz": {"r²SCAN": 0.039, "LAK": 0.041, "HSE06": 0.04}, "η": {"r²SCAN": 0.56, "LAK": 0.56, "HSE06": 0.58}}, {"nucleus": "¹⁷O of atom 76", "is": "the most changed O within 4 Å", "neighbours_(and_how_many_O_each_metal_has)": "Ga at 1.81 Å (4 O), Zn at 2.06 Å (3 O), In at 2.44 Å (6 O), In at 2.44 Å (6 O)", "from_the_defect_Å": 3.13, "in_the_perfect_film": "Ga at 1.85 Å (5 O), Zn at 1.97 Å (4 O), In at 2.20 Å (6 O), In at 2.58 Å (6 O)", "moved_from_there_Å": 0.47, "in_the_perfect_film_in_r²SCAN": {"C_Q_MHz": 3.64, "η": 0.69}, "C_Q_MHz": {"r²SCAN": -3.07, "LAK": -2.92, "HSE06": -3.2}, "η": {"r²SCAN": 0.49, "LAK": 0.48, "HSE06": 0.49}}, {"nucleus": "¹¹⁵In of atom 14", "is": "the nearest metal to an H on metal", "neighbours": "O at 2.11, 2.14, 2.25, 2.30 and 2.47 Å; H at 1.84 Å; nearest metal In at 3.15 Å", "from_the_defect_Å": 1.84, "in_the_perfect_film": "O at 2.14, 2.15, 2.20, 2.24, 2.28 and 2.41 Å; nearest metal In at 3.18 Å", "moved_from_there_Å": 0.48, "in_the_perfect_film_in_r²SCAN": {"C_Q_MHz": -143, "η": 0.85}, "C_Q_MHz": {"r²SCAN": -315, "LAK": -314, "HSE06": -332}, "η": {"r²SCAN": 0.84, "LAK": 0.83, "HSE06": 0.83}}, {"nucleus": "¹¹⁵In of atom 0", "is": "a metal with a share of the trapped electrons", "neighbours": "O at 2.28, 2.29, 2.34 and 2.42 Å; H at 2.30 Å; nearest metal Zn at 2.81 Å", "from_the_defect_Å": 1.68, "in_the_perfect_film": "O at 2.08, 2.15, 2.15, 2.18 and 2.19 Å; nearest metal Zn at 3.05 Å", "moved_from_there_Å": 0.42, "s_electrons_gained_in_r²SCAN": 0.14, "in_the_perfect_film_in_r²SCAN": {"C_Q_MHz": -54, "η": 0.65}, "C_Q_MHz": {"r²SCAN": -232, "LAK": -247, "HSE06": -249}, "η": {"r²SCAN": 0.36, "LAK": 0.34, "HSE06": 0.36}}], "other_atoms_within_4_Å": {"columns": "the atom (and its neighbours), its distance from the defect in Å, C_Q in MHz in the perfect film in r²SCAN, the same here in r²SCAN, LAK and HSE06, and η here in r²SCAN", "rows": ["Zn 46 (3 O, was 4 O) 1.66 16.5 16.4 17.2 17.0 0.37", "Zn 69 (4 O and 1 H, was 4 O) 2.12 -25.7 18.7 19.1 19.0 0.85", "In 12 (5 O, was 6 O) 2.12 93 193 188 206 0.33", "O 145 (In3Zn) 2.45 2.53 -2.28 -2.08 -2.47 0.25", "O 137 (In3Zn) 2.53 -2.40 -2.01 -1.89 -2.15 0.87", "O 93 (In3) 2.63 2.95 3.50 3.18 3.73 0.42", "O 79 (In2Zn) 2.76 5.64 5.31 4.83 5.61 0.29", "O 128 (In2Zn) 2.79 2.85 2.86 2.58 3.07 0.76", "O 156 (In3Zn) 2.82 -2.43 -2.63 -2.40 -2.81 0.51", "Zn 57 (5 O) 3.09 -18.9 19.1 19.5 19.4 0.96", "O 141 (In2GaZn) 3.13 -3.58 -3.45 -3.28 -3.58 0.45", "O 70 (In2Zn2) 3.15 2.31 -2.16 -2.08 -2.19 0.83", "O 94 (In3Ga) 3.33 -4.46 -4.62 -4.44 -4.76 0.60", "O 152 (GaZn2, was InGaZn2) 3.36 -2.19 2.82 2.57 2.95 0.91", "O 89 (In3Ga, was In2Ga) 3.38 -2.80 2.56 2.50 2.68 0.73", "O 142 (In3Zn) 3.40 2.18 -3.12 -2.90 -3.33 0.63", "O 88 (In2Zn2) 3.55 1.64 1.45 1.39 1.54 0.58", "In 15 (4 O) 3.61 -245 -279 -276 -298 0.47", "Zn 55 (4 O) 3.64 -15.8 18.5 18.6 18.7 0.86", "O 86 (In3Ga) 3.67 1.86 -1.92 -1.77 -2.05 0.73", "In 23 (6 O) 3.70 216 191 188 201 0.17", "Ga 35 (4 O) 3.81 -14.1 -15.9 -16.0 -16.7 0.85", "In 3 (5 O) 3.93 248 153 150 164 0.76", "O 138 (In2Zn2, was In2GaZn) 3.93 -1.97 2.88 2.54 3.12 0.44"]}, "run_times": ["r²SCAN ground state, with core levels and field gradients, in VASP, 2 runs (161 atoms): 481 to 526 s each on 16 vCPUs (AMD EPYC, Intel Xeon).", "LAK ground state, with core levels and field gradients, in VASP (161 atoms): 414 s on 16 vCPUs (AMD EPYC).", "HSE06 ground state, with core levels and field gradients, in VASP (161 atoms): 2,873 s on 16 vCPUs (AMD EPYC)."]}